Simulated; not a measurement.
{"formula": "NOCl", "space_group": "P2_1/c", "property": "orbital make-up of the electronic states", "method": {"name": "r²SCAN+rVV10, with Löwdin's projections of the states", "program": "our DFT code", "known_error": "In our tests on 61 crystals, our DFT code and VASP agreed within 0.05 eV on a centre and 1 point on a share nine times in ten, but another choice of orbitals often changes a share by 10 to 60% of itself, and typically moves a centre by 0.1 eV, or by 0.3 for an early metal's d and 0.7 for a metal's p."}, "notes": ["Our DFT code projects the states on free atoms' orbitals, made orthogonal by Löwdin's method, and our own script averages over energy, so counts and shares are approximate.", "A shell's centre is the mean energy of the middle 80% of its filled states, over all its element's atoms, and its marks are the means around their 10% and 90% points. Its count includes its share of the bonds, so a formally empty shell has one too.", "Energies are from the valence-band top, and states are counted down to −12 eV. A shell may have gaps between its marks, so its centre is a mean and needn't be a level. Weight in a distant band can pull a mark far out, and the centre too.", "The shares of the highest filled and the lowest empty state are means over any states that are degenerate with them. Those within 0.3 eV can differ, since a flatter band nearby can outweigh that state.", "The rest of the states lies in shells that aren't named, such as most elements' outer s, or in no orbital, as between the atoms."], "caution": "Some of these results are doubtful; see the notes after them.", "values": {"filled_shells": {"N 2p": {"electrons_per_atom": 2.5, "centre_eV": -7.64, "lower_mark_eV": -8.4, "upper_mark_eV": -3.3}, "Cl 3p": {"electrons_per_atom": 5.4, "centre_eV": -0.87, "lower_mark_eV": -2.0, "upper_mark_eV": -0.3}, "O 2p": {"electrons_per_atom": 3.7, "centre_eV": -8.08, "lower_mark_eV": -11.1, "upper_mark_eV": -3.5}}, "shares_within_0.3_eV_of_the_valence_band_top_percent": {"Cl 3p": 86, "O 2p": 6, "N 2p": 5, "the rest": 3}, "shares_within_0.3_eV_of_the_conduction_band_bottom_percent": {"N 2p": 57, "O 2p": 34, "Cl 3p": 6, "the rest": 2}, "shares_of_the_highest_filled_state_percent": {"Cl 3p": 89, "O 2p": 4, "N 2p": 3, "the rest": 4}, "shares_of_the_lowest_empty_state_percent": {"N 2p": 59, "O 2p": 35, "Cl 3p": 4, "the rest": 2}}, "structure": {"cell": {"a": 6.462, "b": 6.115, "c": 7.565, "beta": 132.81}, "sites": [["N", "4e", 0.2489, 0.1911, 0.3869], ["Cl", "4e", 0.3064, 0.6406, 0.7254], ["O", "4e", 0.2412, 0.1578, 0.8024]], "relaxed_in": "r²SCAN+rVV10", "starting_structure": "a calculated one from the Materials Project"}, "ground_state": {"method": "r²SCAN+rVV10", "program": "our DFT code", "energy_above_hull_meV_per_atom": 121, "magnetic_order": "none"}, "notes_on_the_results": {"notes": ["What a shell has below the lowest energy that is counted, as in the 2s bands of N, O and F, is left out, so its count can be short. That limit may run through a band here, so the marks and centres of O 2p may depend on it.", "The remaining notes are on the crystal's structure and ground state.", "The crystal's relaxation moved far from the starting structure.", "Started from a learned potential's guess instead, DFT relaxes the crystal into another form, with space group P2_1/m and 17.08 Å³ per atom, which is 27 meV per atom lower.", "Another structure of this formula, one from the Materials Project in space group P2_1/m, lies 26 meV per atom below the crystal.", "In our tests on crystals of molecules, so narrow a gap in r²SCAN+rVV10 was typically 25 to 40% narrower than HSE06's, which may itself be too narrow."]}, "run_times": {"this_property": ["Our DFT code, r²SCAN+rVV10 single point with density of states (12 atoms, 80 k-points, 810-point k-mesh for the density of states): 28 s on 16 vCPUs (Intel Xeon)."]}}